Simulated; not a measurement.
{"formula": "Al2SbAs", "space_group": "I-42d", "property": "Seebeck coefficient against doping and temperature", "of": {"carriers": "holes"}, "method": {"name": "Boltzmann equation at a constant relaxation time, on r²SCAN's bands with spin–orbit coupling and without rVV10", "program": "The DFT code and BoltzTraP2 26.3.1"}, "notes": ["BoltzTraP2 interpolated the bands from 224 k-points that symmetry leaves distinct, and misses further points near the edges by about 1 meV.", "Each mass is that of one parabolic band with as many holes and the same conductivity or Seebeck coefficient.", "The values without an axis are for grains of all orientations side by side.", "While one sign of carrier conducts, the coefficient depends on how the relaxation time changes with energy, and not on its length. The second set of values has scattering in proportion to the density of states, which in doped crystals missed measurements by more, nearly always falling short, and sometimes had the wrong sign.", "Doping only moves the Fermi level in the static crystal's bands, which is crude at 10²¹ per cm³. Phonon drag and polarons are left out, and whether the crystal can be so doped or so heated isn't calculated.", "The remaining notes are on the crystal's structure and ground state.", "The gap in r²SCAN+rVV10 is typically 20 to 30% too narrow, by our tests.", "With spin–orbit coupling a gap in r²SCAN+rVV10 is usually too narrow, so it needn't be nearer the real one than the gap without."], "caution": "Some of these results are doubtful; see the notes after them.", "values": {"net_doping_per_cm3": [1e+18, 1e+19, 1e+20, 1e+21], "seebeck_coefficient_microvolt_per_K": {"300 K": [459, 272, 119, 42], "600 K": [582, 386, 205, 82], "900 K": [653, 456, 266, 116]}, "seebeck_coefficient_with_scattering_by_density_of_states_microvolt_per_K": {"300 K": [347, 174, 63, 18], "600 K": [482, 290, 126, 36], "900 K": [556, 360, 180, 56]}, "seebeck_coefficient_by_axis_microvolt_per_K": {"a": {"300 K": [467, 276, 118, 42], "600 K": [582, 386, 205, 81], "900 K": [652, 455, 266, 114]}, "c": {"300 K": [446, 263, 121, 43], "600 K": [580, 385, 207, 83], "900 K": [654, 457, 268, 118]}}, "conductivity_over_relaxation_time_1e18_per_ohm_m_s": {"300 K": [0.053, 0.52, 4.9, 41], "600 K": [0.048, 0.48, 4.6, 41], "900 K": [0.045, 0.45, 4.4, 39]}, "conductivity_over_relaxation_time_by_axis_1e18_per_ohm_m_s": {"a": {"300 K": [0.051, 0.51, 4.8, 40], "600 K": [0.047, 0.47, 4.5, 40], "900 K": [0.044, 0.44, 4.3, 38]}, "c": {"300 K": [0.059, 0.56, 5.0, 43], "600 K": [0.05, 0.5, 4.8, 43], "900 K": [0.047, 0.47, 4.6, 42]}}, "undoped_seebeck_coefficient_microvolt_per_K": {"900 K": -200}, "undoped_seebeck_coefficient_with_scattering_by_density_of_states_microvolt_per_K": {"900 K": -226}, "undoped_seebeck_coefficient_by_axis_microvolt_per_K": {"a": {"900 K": -236}, "c": {"900 K": -121}}, "undoped_conductivity_over_relaxation_time_1e18_per_ohm_m_s": {"900 K": 0.0013}, "undoped_conductivity_over_relaxation_time_by_axis_1e18_per_ohm_m_s": {"a": {"900 K": 0.0013}, "c": {"900 K": 0.0012}}, "undoped_carriers_of_each_sign_per_cm3": {"900 K": 1.1e+16}, "fermi_level_below_the_valence_band_top_eV": {"300 K": [-0.06, 0.0, 0.1, 0.33], "600 K": [-0.2, -0.08, 0.07, 0.31], "900 K": [-0.36, -0.18, 0.01, 0.29]}, "conductivity_mass_in_electron_masses": {"300 K": [0.53, 0.54, 0.57, 0.68], "600 K": [0.58, 0.59, 0.61, 0.69], "900 K": [0.63, 0.63, 0.64, 0.72]}, "seebeck_mass_in_electron_masses": {"300 K": [0.77, 0.81, 0.96, 1.4], "600 K": [0.99, 1.0, 1.1, 1.4], "900 K": [1.1, 1.2, 1.2, 1.4]}, "highest_power_factor_over_relaxation_time_1e10_W_per_m_K2_s": {"300 K": 7.8, "600 K": 27, "900 K": 53}, "doping_at_that_power_factor_per_cm3": {"300 K": 6e+20, "600 K": 8e+20, "900 K": 1e+21}, "seebeck_coefficient_at_that_power_factor_microvolt_per_K": {"300 K": 55, "600 K": 91, "900 K": 116}, "with_a_coefficient_of_at_least_100_microvolt_per_K": {"highest_power_factor_over_relaxation_time_1e10_W_per_m_K2_s": {"300 K": 7.0, "600 K": 27}, "doping_at_that_power_factor_per_cm3": {"300 K": 1e+20, "600 K": 6e+20}, "seebeck_coefficient_at_that_power_factor_microvolt_per_K": {"300 K": 100, "600 K": 101}}, "gap_of_these_bands_eV": 1.43}, "structure": {"cell": {"a": 5.914, "c": 11.784}, "sites": [["Al", "8d", 0.2763, 0.25, 0.125], ["Sb", "4a", 0, 0, 0], ["As", "4b", 0, 0, 0.5]], "relaxed_in": "r²SCAN+rVV10", "starting_structure": "a calculated one from the Alexandria database"}, "ground_state": {"method": "r²SCAN+rVV10", "program": "dft", "energy_above_hull_meV_per_atom": 18, "magnetic_order": "none"}, "notes_on_the_results": {"notes": ["The bands have a gap of 1.43 eV, against a gap of 1.56 eV without spin–orbit coupling.", "Within 0.3 eV of their top, the valence bands have maxima at Γ (one valley) and at Γ (one valley, 0.04 eV lower).", "The undoped values hang on the gap, and the coefficient above all on the assumption that electrons and holes have the same relaxation time. At 900 K they hold only for a perfect crystal, since a real one's defects can outnumber so few carriers. At 300 and 600 K the gap is too wide for the sums to give them.", "The highest power factor is sought among the dopings of 10¹⁷ to 10²¹ per cm³ that give the coefficient the carriers' own sign, and leave the Fermi level within 0.5 eV of the gap. At 900 K it is still rising at one of those limits. At 300 and 600 K its coefficient is under 100 μV/K in size, so the carriers' own conduction of heat would leave a poor thermoelectric."], "on_the_method": {"known_error": "In our only tests with gaps over 1 eV in r²SCAN, on three oxides and TiCoSb, whose gaps reach 2.2 eV, it fell short of all 14 measured coefficients, typically by a third."}}, "run_times": {"this_property": ["r²SCAN single point, 2 runs (8 atoms): 6 s (75 k-points) and 6 s (200 k-points) on 4 vCPUs.", "r²SCAN single point with band energies, 2 runs (8 atoms, 75 k-points): 7 s (bands at 49 k-points) and 7 s (bands at 23 k-points) on 4 vCPUs.", "r²SCAN+SOC single point with band energies, 4 runs (8 atoms, 75 k-points): from 10 s (bands at 16 k-points) to 33 s (bands at 104 k-points) on 16 vCPUs (AMD EPYC), summing to 87 s.", "BoltzTraP2, band interpolation and Boltzmann transport (8 atoms, 20 bands, 224 irreducible k-points): 15 s on 4 vCPUs (AMD EPYC).", "BoltzTraP2, band interpolation and search for valleys (8 atoms, 20 bands, 224 irreducible k-points): 12 s on 4 vCPUs (AMD EPYC).", "Together these used 27 vCPU-minutes."]}}